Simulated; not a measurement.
{"formula": "Na2SO3", "space_group": "P-3", "property": "relaxed structure and ground state", "method": {"name": "optB88-vdW", "program": "VASP 6.6.1", "in_general": "The crystal is relaxed with density functional theory in VASP, a plane-wave PAW code, using optB88-vdW, a nonlocal van der Waals functional, with spin. DFT starts from a learned potential's guess (PET-MAD or PET-OMat) where that lies near the starting structure, and from the starting structure too where the guess goes far. A few collinear magnetic orders are tried wherever a moment survives, and the relaxation keeps the starting symmetry unless such an order lowers it. All this is at 0 K, for perfectly ordered crystals, without zero-point energy, spin–orbit coupling or a Hubbard U. VASP gives the energies, forces and stresses, and our own optimiser moves the atoms and the cell, with the stress corrected for the finite cutoff."}, "structure": {"cell": {"a": 5.474, "c": 6.067}, "sites": [["Na", "1a", 0, 0, 0], ["Na", "1b", 0, 0, 0.5], ["Na", "2d", "1/3", "2/3", 0.156], ["S", "2d", "1/3", "2/3", 0.6613], ["O", "6g", 0.1157, 0.3806, 0.7658]], "relaxed_in": "optB88-vdW", "starting_structure": "a calculated one from the Materials Project", "before_relaxation": {"space_group": "P-3", "cell": {"a": 5.523, "c": 6.199}, "sites": [["Na", "1a", 0, 0, 0], ["Na", "1b", 0, 0, 0.5], ["Na", "2d", "1/3", "2/3", 0.1659], ["S", "2d", "1/3", "2/3", 0.6649], ["O", "6g", 0.1208, 0.3823, 0.7652]]}}, "values": {"volume_Å3_per_atom": 13.12, "density_g_per_cm3": 2.66, "formation_energy_eV_per_atom": -1.827, "band_gap_eV": 4.92, "least_direct_gap_eV": 5.2, "magnetic_order": "none"}, "notes_on_the_results": {"notes": ["Relaxed Na₂SO₃: space group P-3, 12 atoms in the primitive cell, 13.12 Å³ per atom, 2.66 g/cm³", "Neighbours: Na1 has 6 O at 2.33 Å [NaO₆ octahedron, angles 87 to 93°]. Na2 has 6 O at 2.45 Å [NaO₆ octahedron, angles 82 to 98°]. Na3 has 6 O (3 at 2.39 and 3 at 2.76 Å) and 2 S at 3.00 and 3.07 Å [3 more O at 3.19 Å]. S has 3 O at 1.55 Å and 2 Na at 3.00 and 3.07 Å. O has 1 S at 1.55 Å and 4 Na (3 at 2.33 to 2.45 and 1 at 2.76 Å). The shortest Na–Na distance is 3.03 Å.", "Formation energy: −1.827 eV per atom, from bcc Na (space group Im-3m), orthorhombic S₈ (space group Fddd) and O₂ molecules.", "Magnetism: no moments survive from a start with parallel spins.", "Band gap (optB88-vdW): 4.92 eV, indirect, from A to a point near k = (0.33, 0.33, 0.13). The least direct gap is 5.20 eV, at a point near k = (0.29, 0.29, 0.19). Here k is in the reciprocal axes of the conventional cell."]}, "run_times": {"this_calculation": ["VASP, optB88-vdW single point, 2 runs (12 atoms): 28 s (36 k-points, spin-polarised, light settings) and 39 s (150 k-points) on 16 vCPUs (AMD EPYC).", "The learned potential PET-OMat, finite-difference Hessian to precondition DFT's relaxation (12 atoms): 9 s on 4 vCPUs (AMD EPYC).", "VASP, optB88-vdW relaxation (12 atoms, 36 k-points, 3 steps): 48 s on 16 vCPUs (AMD EPYC).", "VASP, optB88-vdW single point with band energies, 3 runs (12 atoms, 72 k-points): from 39 s (bands at 15 k-points) to 84 s (bands at 145 k-points) on 16 vCPUs (AMD EPYC), summing to 2.9 min.", "Together these used 77 vCPU-minutes."]}}